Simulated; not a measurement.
{"formula": "TaWMo6", "space_group": "P4/mmm", "property": "plasma frequency and Fermi velocity", "method": {"name": "r²SCAN", "program": "The DFT code and BoltzTraP2 26.3.1", "known_error": "In our tests on 28 metals, its plasma frequencies missed the measured ones by 13% in the median and were mostly too high, most of all in the magnets Fe and FeSn, at 1.7 and 2.6 times the measured."}, "notes": ["BoltzTraP2 interpolated the bands from 390 irreducible k-points. The sums over the Fermi surface are at 300 K, without spin–orbit coupling. The plasma frequency is Drude's, unscreened. All electrons are taken to have one mean free path λ, which isn't calculated. Correlations that make electrons heavier are left out."], "values": {"plasma_frequency_eV": 5.98, "rms_fermi_velocity_1e5_m_per_s": 7.69, "resistivity_times_mean_free_path_1e-16_ohm_m2": 11.5, "lowest_plasma_frequency_eV": 5.95, "highest_plasma_frequency_eV": 6.02, "resistivity_times_mean_free_path_along_best_axis_1e-16_ohm_m2": 11.0, "resistivity_times_mean_free_path_along_worst_axis_1e-16_ohm_m2": 11.7}, "structure": {"cell": {"a": 4.481, "c": 6.342}, "sites": [["Ta", "1a", 0, 0, 0], ["W", "1d", 0.5, 0.5, 0.5], ["Mo", "1b", 0, 0, 0.5], ["Mo", "1c", 0.5, 0.5, 0], ["Mo", "4i", 0, 0.5, 0.2525]], "relaxed_in": "r²SCAN", "starting_structure": "a calculated one from the Open Quantum Materials Database"}, "ground_state": {"method": "r²SCAN", "program": "dft", "energy_above_hull_meV_per_atom": 6, "magnetic_order": "none"}, "notes_on_the_results": {"notes": ["The plasma frequency is 5.95 eV in the ab plane and 6.02 along c, with a root mean square of 5.98. On their own k-mesh, these sums have 0.37 states per eV and atom at the Fermi level.", "The resistivity times λ is 11.7 × 10⁻¹⁶ Ω m² in the ab plane and 11.0 along c, with a harmonic mean of 11.5."]}, "run_times": {"this_property": ["r²SCAN single point with band energies, 2 runs (8 atoms, 360 k-points): 15 s (bands at 72 k-points) and 16 s (bands at 168 k-points) on 4 vCPUs (AMD EPYC).", "r²SCAN single point with band energies, 3 runs (8 atoms, 360 k-points): from 6 s to 12 s (both of those: bands at 320 k-points) on 16 vCPUs (AMD EPYC), summing to 28 s.", "BoltzTraP2, band interpolation and Boltzmann transport, 3 runs (8 atoms, 10 bands): from 11 s (72 irreducible k-points) to 18 s (390 irreducible k-points) on 4 vCPUs (AMD EPYC), summing to 42 s.", "Together these used 12 vCPU-minutes."]}}